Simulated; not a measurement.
{"formula": "SrB2Se4", "space_group": "Cc", "property": "electronic permittivity and Born charges", "method": {"name": "HSE06 perturbation theory, with the ions held, on the structure from r²SCAN", "program": "dft", "known_error": "In our tests of HSE06 on 19 crystals without moments, the electronic permittivity was typically 2% from the measured one, and at worst 35% too low."}, "notes": ["The indices and the reflectance, at normal incidence, hold well below the gap and above the vibrations, and the polarisability is by Clausius and Mossotti's relation. A single permittivity is a mean over directions, and the single index and the reflectance follow from the mean electronic permittivity. The principal indices are listed lowest first, and the birefringence is their spread.", "Tensors have x along a and y in the plane of a and b, and a Born tensor is that of the atom at its site's listed position, with a row for each direction of the field. An element's sites are numbered in the structure's order.", "The structure's stability wasn't tested in HSE06.", "The remaining notes are on the crystal's structure and ground state.", "The gap in r²SCAN is typically 20 to 30% too narrow, by our tests."], "caution": "The crystal's structure or ground state is in some doubt; see the notes after the results.", "values": {"electronic_permittivity": 5.17, "refractive_index": 2.27, "principal_refractive_indices": [2.185, 2.286, 2.347], "birefringence": 0.162, "reflectance_below_the_gap": 0.151, "electronic_polarisability_Å3_per_formula_unit": 22.9, "electronic_permittivity_tensor": [[5.01, 0, -0.34], [0, 5.22, 0], [-0.34, 0, 5.27]], "born_charges_e": [{"site": "Sr", "mean": 2.68, "tensor": [[2.6, 0.14, -0.02], [-0.31, 2.79, -0.05], [-0.08, 0.27, 2.66]]}, {"site": "B1", "mean": 1.3, "tensor": [[0.94, 0.29, -0.04], [0.01, 1.55, -0.03], [0.02, -0.35, 1.42]]}, {"site": "B2", "mean": 1.31, "tensor": [[1.33, -0.52, -0.49], [-0.67, 1.44, -0.9], [-0.69, -1.03, 1.16]]}, {"site": "Se1", "mean": -1.64, "tensor": [[-1.61, 0.32, 0.02], [0.48, -1.83, 0.22], [0.15, 0.24, -1.48]]}, {"site": "Se2", "mean": -1.2, "tensor": [[-1.06, 0.07, 0.25], [-0.02, -1.05, -0.12], [0.18, -0.18, -1.5]]}, {"site": "Se3", "mean": -1.21, "tensor": [[-1.0, 0.2, 0.1], [0.17, -1.47, 0.49], [0.15, 0.61, -1.17]]}, {"site": "Se4", "mean": -1.23, "tensor": [[-1.19, 0.3, 0.18], [0.44, -1.43, -0.16], [0.26, -0.08, -1.08]]}]}, "structure": {"cell": {"a": 6.882, "b": 16.039, "c": 6.402, "beta": 110.77}, "sites": [["Sr", "4a", 0, 0.1579, 0], ["B", "4a", 0.0813, 0.4809, 0.8848], ["B", "4a", 0.3051, 0.1376, 0.5591], ["Se", "4a", 0.0969, 0.2232, 0.4978], ["Se", "4a", 0.2732, 0.4929, 0.7064], ["Se", "4a", 0.3168, 0.0556, 0.7849], ["Se", "4a", 0.4714, 0.1403, 0.3676]], "relaxed_in": "r²SCAN", "starting_structure": "a calculated one from the Open Quantum Materials Database"}, "ground_state": {"method": "r²SCAN", "program": "dft", "energy_above_hull_meV_per_atom": 35, "magnetic_order": "none"}, "notes_on_the_results": {"notes": ["The remaining notes are on the crystal's structure and ground state.", "Another structure of this formula, one from our own calculations in space group Cccm, lies 26 meV per atom below the crystal."]}, "run_times": {"this_property": ["HSE06 single point (14 atoms, 20 k-points): 45 s on 16 vCPUs (Intel Xeon).", "HSE06 DFPT permittivity and Born charges with their ground state (14 atoms, 20 k-points, further k-points of its own for the field's response): 8.7 min on 32 vCPUs (Intel Xeon).", "Together these used 4.8 vCPU-hours."]}}